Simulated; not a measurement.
{"material": "amorphous Ta₈₀Ti₁₃Si₇ oxide", "nominal_atomic_percent": {"O": 70.59, "Si": 2.06, "Ta": 23.53, "Ti": 3.82}, "how_its_cells_were_made": "The learned potential PET-MAD-S 1.6 cooled 6 melts of about 102 atoms (starting temperature 4000 to 4500 K) at 87 to 99 K/ps, with its pressure corrected to DFT's, to 45% of their starting temperature, and then to 300 K in a few ps. VASP, in r²SCAN+rVV10 without spin, then relaxed each glass's atoms and volume at 0 K. Springs kept the hot anions from pairing. So fast a quench leaves more disorder than a real glass has, and the composition may really crystallise or unmix.", "cell": "Number 3 of 6. One cell's values scatter about the glass's.", "atoms_in_the_cell": {"O": 72, "Si": 2, "Ta": 24, "Ti": 4}, "structure": {"method": "A learned potential's quench, last relaxed in r²SCAN+rVV10 by our DFT code.", "cubic_cell_side_angstrom": 11.344, "positions_angstrom": {"O": [[4.57, 3.74, 8.88], [1.46, 2.44, 2.24], [0.37, 9.73, 4.79], [5.75, 4.37, 3.94], [0.68, 0.15, 7.15], [6.28, 7.38, 10.66], [4.01, 2.51, 11.22], [4.67, 9.01, 9.11], [1.28, 4.67, 4.24], [4.72, 3.67, 6.29], [0.5, 3.85, 11.29], [8.12, 2.38, 4.69], [5.27, 6.78, 2.6], [9.79, 8.49, 3.7], [1.01, 7.15, 4.41], [8.65, 6.11, 11.2], [7.39, 8.45, 8.31], [5.14, 9.92, 3.91], [5.82, 1.37, 5.69], [1.96, 10.01, 8.83], [9.43, 1.63, 6.99], [6.63, 5.54, 6.29], [2.77, 1.22, 8.75], [1.57, 0.93, 10.93], [5.28, 0.3, 9.51], [2.65, 9.34, 6.31], [0.57, 10.11, 2.04], [3.3, 11.06, 2.26], [11.11, 7.5, 1.69], [11.24, 7.55, 7.75], [7.57, 0.07, 7.89], [7.95, 2.99, 2.04], [11.18, 6.42, 10.66], [7.58, 0.51, 1.03], [8.58, 1.15, 10.01], [3.53, 5.94, 4.44], [9.33, 9.25, 0.7], [6.68, 2.97, 11.03], [4.81, 5.47, 0.27], [3.35, 10.45, 11.05], [7.13, 2.79, 7.42], [1.91, 5.94, 6.53], [8.96, 7.69, 6.0], [9.58, 4.37, 6.52], [4.83, 7.62, 5.72], [3.15, 2.79, 4.36], [3.43, 11.23, 4.94], [10.84, 10.89, 9.66], [6.96, 7.56, 4.38], [1.15, 8.94, 11.07], [2.35, 8.45, 2.67], [3.45, 8.07, 0.31], [1.16, 0.91, 4.48], [7.72, 9.82, 2.84], [7.25, 10.02, 10.36], [10.2, 1.63, 0.94], [9.99, 4.68, 1.96], [2.4, 7.08, 9.13], [5.51, 10.17, 6.9], [10.61, 2.83, 3.81], [9.41, 8.1, 9.75], [8.54, 5.27, 4.31], [11.04, 1.86, 8.82], [8.02, 10.73, 5.33], [9.27, 3.64, 10.78], [0.28, 4.62, 8.4], [5.94, 9.06, 1.16], [9.66, 10.05, 7.57], [8.68, 6.24, 8.04], [6.58, 5.13, 9.3], [5.1, 1.3, 3.26], [0.75, 2.91, 6.16]], "Si": [[1.98, 5.95, 4.91], [4.29, 11.28, 3.51]], "Ta": [[5.12, 7.4, 0.81], [9.46, 8.25, 7.8], [4.42, 9.42, 5.66], [9.51, 0.45, 8.59], [5.43, 6.27, 4.4], [7.63, 10.02, 0.91], [1.52, 10.83, 5.65], [5.18, 3.94, 10.64], [5.98, 4.15, 7.58], [9.03, 3.7, 3.38], [10.83, 3.23, 7.38], [6.34, 10.09, 8.72], [4.96, 2.76, 4.58], [0.32, 8.48, 3.27], [10.78, 8.14, 11.28], [8.35, 2.18, 0.3], [8.16, 9.02, 4.41], [0.59, 2.17, 0.64], [2.26, 9.74, 1.36], [1.17, 2.77, 4.14], [3.69, 0.87, 10.28], [2.95, 8.77, 9.75], [7.64, 1.17, 6.04], [7.75, 6.69, 9.71]], "Ti": [[10.24, 4.95, 0.2], [8.48, 5.81, 6.08], [1.1, 6.25, 8.1], [1.04, 0.3, 8.98]]}}, "density": {"method": "The volume that VASP's r²SCAN+rVV10 gave after the learned potential's quench.", "known_error": "It was 4% from the measured density (root mean square) in 45 oxide glasses and dense films.", "g_per_cm3": 6.53}, "thermal_conductivity": {"method": "Calculated by the harmonic theory of Allen and Feldman, in r²SCAN+rVV10 without spin, by our plane-wave PAW DFT code. That relaxed the cell's atoms again at its volume, to 0.003 eV/Å, and found its force constants by perturbation theory, at 500 eV and Γ. They were interpolated to 4×4×4 wavevectors, with the long-ranged forces of the Born charges. A mode's diffusivity sums its couplings to the others by the heat flux, and we gave that sum's delta function a Gaussian's standard deviation of 1.1 meV, which is four spacings of the lower half of the modes. The modes have Bose–Einstein statistics, and the structure is frozen at every temperature. Anharmonicity, the long free paths of sound waves, any electrons' heat and a film's interfaces are left out.", "known_error": "It usually reads low, and it failed its check on films. For about 55 bulk oxide glasses at room temperature, it gave a median 0.8 of the measured value, and 0.65 to 1.1 for eight in ten. About a quarter of those were measured as diffusivities, which we multiplied by our own heat capacities. For 19 oxide and nitride films the median was 0.8 too, but that range was 0.5 to 1.6, and it predicted the changes between one laboratory's films no better than assuming none. In–Zn and In–Ga–Zn oxides read 0.45 to 0.75, and no oxide of Hf or Zr could be checked. Other temperatures are nearly unchecked, and the cold values can be much lower still, as Si₃N₄'s was at 100 K.", "at_300_k_w_per_m_k": 0.652, "along_x_y_and_z_at_300_k_w_per_m_k": [0.643, 0.671, 0.643], "by_temperature_w_per_m_k": {"100 K": 0.354, "150 K": 0.469, "200 K": 0.549, "250 K": 0.608, "300 K": 0.652, "400 K": 0.712, "500 K": 0.749, "600 K": 0.772}}, "dielectric_response": {"method": "Perturbation theory in r²SCAN+rVV10 by our DFT code, on a shifted 2×2×2 mesh, with the ions' part from the harmonic modes at Γ. One soft mode can dominate that part in a cell.", "known_error": "These weren't themselves checked against measurements. In 356 oxide cells both constants were a median 2% above those of a method in VASP, whose static constant erred by about 25% against measured oxides. That one was 1.6 to 1.8 times too high for five of nine films with much La or Zr, and only 0.4 to 0.6 of the four highest measured constants, those of Nb₂O₅, SrTa₂O₆, LaLuO₃ and a bismuth borate.", "electronic_dielectric_constant": 4.1, "static_dielectric_constant": 17.3, "mean_born_charges_e": {"O": -2.45, "Si": 4.1, "Ta": 6.14, "Ti": 5.19}}, "run_times": ["r²SCAN+rVV10 relaxation, perturbation theory with a field and Allen–Feldman sums in our DFT code (102 atoms): 621 s on 16 vCPUs (AMD EPYC)."]}